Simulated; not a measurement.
{"formula": "Mn3Al", "space_group": "I4/mmm", "property": "electric field gradients and quadrupole couplings", "method": {"name": "r²SCAN", "program": "dft", "known_error": "In our tests on 74 crystals, none a known magnet or with a U, 83 quadrupole couplings lay typically 10% from the measured ones, but small ones can be far off, and in four salts with nearly degenerate d orbitals Fe's Mössbauer splittings were mostly 1.6 to 3 times too large."}, "notes": ["The gradients are for atoms at rest. Vzz is the tensor's principal value of largest size. A coupling is the size of eQVzz/h, for the isotope's tabulated quadrupole moment Q (Stone, IAEA, INDC(NDS)-0833, 2021). A site's number counts its element's sites in the structure's order.", "The gradients are those of the magnetic state, whose order, uneven filling of the orbitals or slight distortion can give a site a gradient or an asymmetry that the structure's symmetry forbids. Where it makes a site's atoms differ, the largest is given. An NQR line leaves out the hyperfine field of that order, which would split it.", "The remaining notes are on the crystal's structure and ground state.", "r²SCAN can give a metal moments that are too large, or that the real one lacks, and can choose the wrong order.", "r²SCAN's large moments on Mn made several metals' volumes over 5% too large in our tests."], "caution": "Some of these results are doubtful; see the notes after them.", "structure": {"cell": {"a": 3.84, "c": 7.268}, "sites": [["Mn", "2a", 0, 0, 0], ["Mn", "4d", 0, 0.5, 0.25], ["Al", "2b", 0, 0, 0.5]], "relaxed_in": "r²SCAN", "starting_structure": "a calculated one from the Alexandria database"}, "values": {"sites": {"Mn1": {"Vzz_1e21_V_per_m2": -0.19, "asymmetry": 0.0, "isotope": "55Mn", "quadrupole_coupling_size_MHz": 1.55, "highest_NQR_line_MHz": 0.466}, "Mn2": {"Vzz_1e21_V_per_m2": 3.04, "asymmetry": 0.0, "isotope": "55Mn", "quadrupole_coupling_size_MHz": 24.2, "highest_NQR_line_MHz": 7.27}, "Al": {"Vzz_1e21_V_per_m2": -1.0, "asymmetry": 0.0, "Vzz_axis": "along c", "isotope": "27Al", "quadrupole_coupling_size_MHz": 3.56, "highest_NQR_line_MHz": 1.07}}}, "ground_state": {"method": "r²SCAN", "program": "dft", "energy_above_hull_meV_per_atom": 0, "magnetic_order": "ferrimagnetic"}, "notes_on_the_results": {"notes": ["By Löwdin's projections, Al's p orbital along the axis of Vzz holds 1.04 electrons, and the two across it 0.97 each on average. These counts move charge from anions to cations, so they compare only between sites with like neighbours, and to about 0.03 electron. In our tests an imbalance of under 0.2 electron followed the gradient poorly.", "At Mn1 and Mn2, a coarser mesh of k-points may change the gradient by up to a quarter, or by 0.04 × 10²¹ V/m² where it is small.", "The remaining notes are on the crystal's structure and ground state.", "The crystal's relaxation moved far from the starting structure.", "The crystal's relaxation began in space group Immm with 4 atoms in the primitive cell, and ended within 0.03 Å of the higher symmetry of space group I4/mmm."]}, "run_times": {"this_property": ["r²SCAN single point with electric field gradients, 2 runs (4 atoms, spin-polarised): 26 s (7,776 k-points) and 73 s (21,296 k-points) on 16 vCPUs (AMD EPYC).", "r²SCAN single point (4 atoms, 3,888 k-points, spin-polarised): 67 s on 4 vCPUs (AMD EPYC).", "Together these used 31 vCPU-minutes."]}}